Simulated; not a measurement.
{"formula": "BeTe", "space_group": "P-3m1", "property": "one free layer's structure and bands, and the energy to peel it off the crystal", "method": {"name": "r²SCAN+rVV10, with HSE06 for the gap that is marked so", "program": "dft", "known_error": "In our tests its exfoliation energies lay within the wide scatter of measurements for three crystals and 35% under the one measurement for a fourth, the gaps of 11 monolayers were on average a fifth narrower than tunnelling spectra give on a substrate (which itself narrows them), and the ionisation energies of three dichalcogenides were within 0.15 eV of the usual values on a substrate, so that with the narrow gaps their affinities came out 0.4 to 0.6 eV too large, while wide-gap BN's ionisation energy was 1.5 eV too small. Those tests were all without HSE06."}, "notes": ["The layer's other figures leave out spin–orbit coupling.", "The shortest contact between the crystal's layers is Te–Te.", "The layer was relaxed with about 14 Å of vacuum between its images, keeping its symmetry, and wasn't tested for distortions or unstable vibrations. Its cell is converged to about 0.3% by its stress, with any steps made between relaxations in fixed cells.", "The space group and the ground state are the bulk crystal's, as are the sizes of the errors in the later notes, though their warnings about the method hold for the layer too.", "The remaining notes are on the crystal's structure and ground state.", "The gap in r²SCAN+rVV10 is typically 20 to 30% too narrow, by our tests.", "With spin–orbit coupling a gap in r²SCAN+rVV10 is usually too narrow, so it needn't be nearer the real one than the gap without."], "caution": "Some of these results are doubtful; see the notes after them.", "values": {"exfoliation_energy_meV_per_Å2": 15.9, "exfoliation_energy_meV_per_atom": 54, "layer_band_gap_eV": 2.36, "layer_gap_is_direct": false, "layer_least_direct_gap_eV": 3.14, "layer_valence_top_at": "Γ", "layer_conduction_bottom_at": "M", "layer_band_gap_hse06_eV": 2.7, "layer_band_gap_with_spin_orbit_eV": 2.06, "layer_ionisation_energy_eV": 4.99, "layer_electron_affinity_eV": 2.63, "layer_magnetic_order": "none", "layer_thickness_between_outermost_nuclei_Å": 3.41, "layer_strain_when_freed_percent": 0.0, "layer_spacing_in_the_crystal_Å": 6.98, "shortest_contact_between_layers_Å": 4.23}, "structure": {"free_layer": {"layer_group_in_its_standard_setting": "p-3m1", "cell": {"a": 3.949, "b": 3.949, "gamma": 120.0}, "columns": ["element", "x", "y", "height_Å"], "atoms": [["Be", 0.3333, 0.6667, -0.808], ["Be", 0.6667, 0.3333, 0.808], ["Te", 0.6667, 0.3333, -1.707], ["Te", 0.3333, 0.6667, 1.707]], "relaxed_in": "r²SCAN+rVV10"}, "bulk_crystal": {"cell": {"a": 3.949, "c": 6.984}, "sites": [["Be", "2d", "1/3", "2/3", 0.1154], ["Te", "2d", "1/3", "2/3", 0.7552]], "relaxed_in": "r²SCAN+rVV10", "starting_structure": "a calculated one from the Alexandria database"}}, "ground_state": {"method": "r²SCAN+rVV10", "program": "dft", "energy_above_hull_meV_per_atom": 108, "magnetic_order": "none"}, "notes_on_the_results": {"notes": ["Where the edges lie is less sure than the gap, since other valleys may come close.", "In HSE06, by the DFT code, at the same positions and without spin–orbit coupling, the layer's gap is 2.70 eV, indirect by 0.81 eV. The crystal's gap in HSE06 is 2.58 eV.", "In the DFT code's r²SCAN+rVV10, the layer's gap is 2.06 eV with spin–orbit coupling and 2.36 eV without.", "The remaining notes are on the crystal's structure and ground state.", "The crystal lies 108 meV per atom above another structure of this formula, one from the Materials Project in space group F-43m."]}, "run_times": {"this_property": ["r²SCAN+rVV10 single point, 7 runs (4 atoms): from 3 s (144 k-points) to 5 s (36 k-points, cell with vacuum) on 4 vCPUs, summing to 26 s.", "r²SCAN+rVV10 relaxation in a fixed cell, 2 runs (4 atoms, 36 k-points, cell with vacuum): 4 s (3 steps) and 5 s (4 steps) on 4 vCPUs (AMD EPYC).", "r²SCAN+rVV10 single point with band energies, 4 runs (4 atoms, 36 k-points, cell with vacuum): from 4 s (bands at 18 k-points) to 6 s (bands at 55 k-points) on 4 vCPUs (AMD EPYC), summing to 21 s.", "HSE06 single point, 2 runs (4 atoms): 6 s (36 k-points, cell with vacuum) and 9 s (144 k-points) on 16 vCPUs (AMD EPYC).", "r²SCAN+rVV10+SOC single point with band energies (4 atoms, 36 k-points, bands at 10 k-points, cell with vacuum): 6 s on 4 vCPUs (AMD EPYC).", "r²SCAN+rVV10+SOC single point with band energies (4 atoms, 36 k-points, with a search for the band edges over many further k-points, cell with vacuum): 6 s on 16 vCPUs (Intel Xeon).", "Together these used 9.7 vCPU-minutes."]}}